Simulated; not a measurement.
{"formula": "Y10Bi3Te3", "space_group": "P-62m", "property": "electric field gradients and quadrupole couplings", "method": {"name": "r²SCAN+rVV10", "program": "dft", "known_error": "In our tests on 74 crystals, none a known magnet or with a U, 83 quadrupole couplings lay typically 10% from the measured ones, but small ones can be far off, and in four salts with nearly degenerate d orbitals Fe's Mössbauer splittings were mostly 1.6 to 3 times too large."}, "notes": ["The gradients are for atoms at rest. Vzz is the tensor's principal value of largest size. A coupling is the size of eQVzz/h, for the isotope's tabulated quadrupole moment Q (Stone, IAEA, INDC(NDS)-0833, 2021, and for Bi arXiv:2503.19488). A site's number counts its element's sites in the structure's order. The gradients are calculated with harder PAW data than usual, which can change the gradients at elements other than Bi by about a tenth.", "Spin–orbit coupling is left out, which can move the gradients at and beside Bi and Te. In our tests it moved some heavy elements' by next to nothing, and Bi's in Bi₂Se₃ by over half.", "The gradients are those of the magnetic state, whose order, uneven filling of the orbitals or slight distortion can give a site a gradient or an asymmetry that the structure's symmetry forbids. Where it makes a site's atoms differ, the largest is given. An NQR line leaves out the hyperfine field of that order, which would split it."], "caution": "Some of these results are doubtful; see the notes after them.", "values": {"sites": {"Y1": {"Vzz_1e21_V_per_m2": -5.77, "asymmetry": 0.9}, "Y2": {"Vzz_1e21_V_per_m2": -3.16, "asymmetry": 0.13}, "Y3": {"Vzz_1e21_V_per_m2": 4.3, "asymmetry": 0.0}, "Bi": {"Vzz_1e21_V_per_m2": 11.2, "asymmetry": 0.36, "Vzz_axis": "along c", "isotope": "209Bi", "quadrupole_coupling_size_MHz": 114, "highest_NQR_line_MHz": 18.9}, "Te": {"Vzz_1e21_V_per_m2": 1.34, "asymmetry": 0.0}}}, "structure": {"cell": {"a": 9.078, "c": 6.24}, "sites": [["Y", "3f", 0.2511, 0, 0], ["Y", "3g", 0.7481, 0, 0.5], ["Y", "4h", "1/3", "2/3", 0.2522], ["Bi", "3f", 0.6128, 0, 0], ["Te", "3g", 0.3835, 0, 0.5]], "relaxed_in": "r²SCAN+rVV10", "starting_structure": "a calculated one from the Alexandria database"}, "ground_state": {"method": "r²SCAN+rVV10", "program": "dft", "energy_above_hull_meV_per_atom": 45, "magnetic_order": "antiferromagnetic"}, "notes_on_the_results": {"notes": ["By Löwdin's projections, Bi's p orbital along the axis of Vzz holds 1.26 electrons, and the two across it 1.28 each on average. These counts move charge from anions to cations, so they compare only between sites with like neighbours, and to about 0.03 electron. In our tests an imbalance of under 0.2 electron followed the gradient poorly.", "At Y1, Y2, Y3 and Te, a coarser mesh of k-points may change the gradient by up to a quarter, or by 0.04 × 10²¹ V/m² where it is small.", "Where the asymmetry is near 1, Vzz's sign and axis say little.", "The remaining notes are on the crystal's structure and ground state.", "DFT often gives a metal weak moments that the real one lacks, so this one's may not be real."]}, "run_times": {"this_property": ["r²SCAN+rVV10 single point with electric field gradients, 2 runs (32 atoms, spin-polarised, 800 eV cutoff): 14 min (100 k-points) and 22 min (180 k-points) on 16 vCPUs (Intel Xeon).", "r²SCAN+rVV10 single point (32 atoms, 144 k-points, spin-polarised): 2.8 min on 16 vCPUs (AMD EPYC).", "Together these used 10 vCPU-hours."]}}